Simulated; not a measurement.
{"material": "amorphous SiO₂/largely crystalline HfO₂ with an oxide layer of Hg, at 3.6×10¹⁴ cations/cm²", "family": "thinner and thicker dipole layers between amorphous silica and largely crystalline hafnia", "design": {"dopant": "Hg", "codopant": null, "share": 50, "cations": 4}, "added_cations_1e14_per_cm2": {"Hg": 3.63}, "method": "Learned potentials made this structure. NEP89 quenched the two films, and PET-MAD relaxed them, and then, with every mass set to 25 u, melted the middle of the stack at 5000 K, held it at 3200 K for 4.5 ps, cooled it to 1400 K in 9 ps and then to 100 K, and relaxed it. r²SCAN at 500 eV (PAW, Γ point, dipole correction) then relaxed it for up to 12 steps, towards 0.12 eV/Å. Atoms tagged 0 stayed where the potentials put them, and those tagged 2 moved as one body. The undoped stacks' and crystalline oxides' values were calculated beforehand in the DFT code, with the same PAW files. A threshold shift is the vacuum step of a blank, which is the same stack with a layer of HfO₂, less this stack's. The blank's layer has as many cations as this one. What HSE06 adds to the blank is taken from a blank with eight. No cell was tested for whether bonds still join the silica to the hafnia.", "check_against_measurements": "At this dose the method failed its check. With La, Al and Y, mean shifts from the blank were 0.165 V off, where predicting no shift gives 0.166, though the three came out in the measured order. From the stack with no layer, which wasn't the check's zero, they were 0.05 V off. The measured values were interpolated or scaled from other doses, and the other elements and quantities are unchecked at this one. No measured shift was compared for Hg.", "limits": "There is no silicon channel, gate metal or fixed charge, and the layer was put at the interface by hand. The potentials have no explicit long-range electrostatics. PET-MAD's energies favour large dipoles more than r²SCAN's do, so it probably exaggerates differences between layers. The slab's free faces can set its gap. The melt's height is fixed by an assumed volume for each oxide, which the added thickness mostly repeats.", "note": "This is one small glass. Its step scatters from glass to glass by 0.6 to 1.2 V, depending on the layer, so only the mean of many is a prediction. A state's shares are as the DFT code divides it among the atoms, and another division would give other shares.", "zero_of_the_shifts": "The blank only adds HfO₂ to HfO₂, which should shift nothing, yet its vacuum step lies 0.21 ± 0.05 V from that of the stack with no layer, for an unknown cause. So the zero of these shifts is unsure by about that much, and those from the blank were mostly more negative than the measured ones.", "threshold_shift_of_all_cells_V": {"mean": -0.625, "standard_error": 0.087, "cells": 96, "mean_from_the_stack_with_no_layer": -0.365}, "r2SCAN": {"vacuum_step_hafnia_less_silica_eV": -0.712, "slab_gap_eV": 2.913, "highest_filled_state_shares": {"O": 0.95, "Si": 0.0, "Hf": 0.05, "Hg": 0.0}, "lowest_empty_state_shares": {"O": 0.5, "Si": 0.04, "Hf": 0.05, "Hg": 0.41}, "threshold_shift_V": -0.676, "largest_force_left_eV_per_angstrom": 0.053, "dopants": {"Hg": {"effective_coordination_number": 2.33, "oxygen_bond_angstrom": 2.093, "share_of_its_oxygens_on_Si": 0.4, "share_of_its_oxygens_on_Hf": 0.8}}, "Si_O_Si_bridges": 42, "oxygens_on_one_Si": 12, "O_O_bonds": 0}, "structure_from_the_learned_potentials": {"cell_angstrom": [10.5, 10.5, 28.0], "elements": "O O Si O Si O O O O O Si Si O O O O O O O Si O O Si O O O O O Si O O O O Si O Si O Si O O Si O O O Si O O O Si O Si Si Si Si Si O O O O O O O O O Si Si Si Si O Si O Si O O O Hf O O O O O O O Hf Hf O O O O O Hf Hf O O O O O O Hf Hf O O Hf O Hf O O Hf Hf O Hf Hf O O Hf O Hf O O Hf O O O O O O Hf O Hf O O Hf O O O Hf O Hf Hf O O Hf Hf O O Hg Hg Hg O O Hg O", "tags": "11101100100001111100010011001010101110101001101101000000001100000111111121221212111222211121221111211111122112211222122221212222112211121122211211111111", "positions_angstrom": [[9.608, 4.254, 14.29], [10.068, 4.017, 9.051], [1.11, 0.64, 9.23], [2.556, 7.418, 8.779], [10.2, 2.76, 14.137], [4.74, 2.061, 12.346], [2.048, 0.667, 7.952], [3.734, 3.728, 6.018], [1.35, 9.639, 9.873], [0.396, 8.59, 7.735], [4.088, 7.032, 8.429], [5.14, 9.681, 6.9], [4.251, 5.845, 7.341], [5.616, 1.218, 16.644], [0.081, 0.067, 12.266], [0.684, 2.554, 12.829], [0.239, 7.289, 10.024], [1.16, 6.564, 12.366], [7.866, 5.01, 7.63], [4.957, 4.532, 6.703], [5.914, 10.472, 8.101], [8.039, 0.051, 9.651], [1.022, 4.642, 8.592], [4.654, 8.32, 7.639], [9.019, 2.361, 10.713], [6.189, 8.863, 10.111], [7.579, 8.41, 7.93], [7.849, 2.363, 8.369], [9.319, 5.443, 15.385], [9.134, 9.117, 5.858], [0.577, 2.314, 15.391], [1.551, 3.405, 7.68], [7.532, 4.321, 9.969], [1.189, 8.236, 9.083], [4.962, 9.803, 12.217], [9.092, 3.981, 10.338], [6.099, 7.22, 11.973], [7.139, 3.821, 8.449], [3.796, 6.408, 12.571], [9.204, 5.132, 5.486], [0.595, 5.991, 10.987], [6.347, 9.361, 5.824], [3.873, 10.435, 6.227], [1.647, 5.138, 10.001], [6.19, 8.815, 11.721], [7.524, 7.031, 5.743], [5.514, 4.596, 12.009], [10.144, 0.993, 8.68], [2.306, 0.413, 6.368], [1.432, 1.632, 10.467], [7.704, 5.474, 6.081], [7.001, 9.549, 8.925], [0.225, 5.644, 5.874], [2.143, 3.384, 6.139], [7.676, 8.526, 6.305], [5.615, 3.677, 7.92], [6.231, 4.824, 5.674], [2.024, 1.841, 5.635], [4.671, 6.412, 9.888], [8.924, 1.703, 14.023], [0.423, 7.21, 5.418], [0.58, 5.734, 7.468], [1.295, 9.807, 5.703], [1.266, 4.502, 5.31], [0.193, 8.676, 6.143], [4.979, 6.116, 11.517], [5.26, 3.41, 13.141], [8.758, 1.459, 9.356], [9.779, 5.06, 11.331], [4.194, 0.598, 12.841], [2.592, 0.526, 12.494], [1.21, 1.247, 12.03], [9.111, 6.936, 20.856], [4.544, 5.538, 16.532], [7.361, 9.688, 22.629], [5.614, 8.399, 22.25], [3.719, 8.71, 17.589], [2.115, 4.416, 20.666], [3.994, 6.071, 19.071], [3.865, 2.006, 22.688], [7.046, 0.561, 19.045], [4.208, 3.416, 18.586], [1.805, 5.078, 17.714], [9.117, 3.157, 22.254], [0.363, 0.572, 21.155], [5.619, 4.407, 20.669], [0.367, 2.006, 22.683], [4.07, 4.072, 14.127], [5.452, 7.748, 14.783], [2.654, 7.155, 15.46], [9.112, 8.4, 22.248], [7.204, 7.924, 15.787], [3.858, 9.69, 22.624], [7.362, 7.248, 22.676], [2.247, 2.072, 17.276], [0.087, 3.063, 18.575], [3.8, 0.536, 19.049], [6.344, 7.313, 17.476], [7.363, 5.816, 21.15], [8.851, 10.225, 13.516], [8.848, 8.487, 16.894], [8.714, 1.947, 16.91], [2.918, 6.718, 17.441], [1.095, 10.131, 16.691], [2.128, 9.758, 18.501], [3.86, 7.25, 22.675], [3.863, 4.445, 22.621], [2.151, 3.517, 18.708], [0.187, 1.462, 17.214], [0.358, 9.691, 22.62], [3.861, 5.819, 21.15], [4.138, 6.302, 14.557], [6.426, 2.925, 14.176], [7.367, 2.003, 22.69], [3.864, 0.572, 21.162], [0.365, 4.446, 22.617], [0.134, 8.281, 16.272], [5.617, 9.658, 20.671], [2.114, 6.938, 20.852], [5.617, 3.154, 22.256], [2.116, 1.686, 20.867], [10.039, 9.025, 14.448], [5.613, 6.932, 20.859], [0.57, 0.476, 19.02], [2.11, 9.662, 20.666], [9.115, 4.411, 20.666], [2.116, 3.158, 22.252], [5.616, 1.683, 20.874], [5.58, 5.101, 18.284], [8.0, 6.327, 14.992], [9.114, 1.686, 20.87], [7.364, 0.569, 21.163], [1.3, 7.905, 18.05], [7.452, 5.452, 19.059], [7.453, 10.184, 15.046], [2.112, 8.402, 22.245], [6.699, 3.299, 18.018], [5.422, 1.706, 18.518], [0.362, 5.821, 21.144], [7.368, 4.444, 22.624], [9.107, 9.661, 20.669], [7.214, 1.642, 15.556], [8.624, 3.832, 18.438], [0.363, 7.25, 22.671], [4.297, 0.65, 14.446], [6.637, 9.029, 18.587], [0.9, 8.565, 12.455], [3.181, 2.884, 15.607], [8.999, 4.764, 16.825], [7.582, 9.337, 12.341], [4.079, 9.735, 15.864], [0.064, 6.426, 15.566]]}, "structure_after_r2SCAN": {"cell_angstrom": [10.5, 10.5, 28.0], "elements": "O O Si O Si O O O O O Si Si O O O O O O O Si O O Si O O O O O Si O O O O Si O Si O Si O O Si O O O Si O O O Si O Si Si Si Si Si O O O O O O O O O Si Si Si Si O Si O Si O O O Hf O O O O O O O Hf Hf O O O O O Hf Hf O O O O O O Hf Hf O O Hf O Hf O O Hf Hf O Hf Hf O O Hf O Hf O O Hf O O O O O O Hf O Hf O O Hf O O O Hf O Hf Hf O O Hf Hf O O Hg Hg Hg O O Hg O", "tags": "11101100100001111100010011001010101110101001101101000000001100000111111121221212111222211121221111211111122112211222122221212222112211121122211211111111", "positions_angstrom": [[9.689, 4.465, 14.211], [10.068, 4.018, 9.043], [1.124, 0.65, 9.239], [2.556, 7.418, 8.779], [10.267, 2.962, 14.061], [4.84, 2.235, 12.291], [2.048, 0.667, 7.952], [3.734, 3.728, 6.018], [1.352, 9.645, 9.868], [0.396, 8.59, 7.735], [4.088, 7.032, 8.429], [5.14, 9.681, 6.9], [4.251, 5.845, 7.341], [5.707, 1.477, 16.597], [0.188, 0.166, 12.259], [0.744, 2.699, 12.752], [0.234, 7.294, 10.013], [1.15, 6.592, 12.364], [7.866, 5.01, 7.63], [4.957, 4.532, 6.703], [5.914, 10.472, 8.101], [8.06, 0.048, 9.621], [1.022, 4.642, 8.592], [4.654, 8.32, 7.639], [9.022, 2.368, 10.708], [6.193, 8.912, 10.124], [7.579, 8.41, 7.93], [7.849, 2.363, 8.369], [9.388, 5.665, 15.303], [9.134, 9.117, 5.858], [0.648, 2.546, 15.324], [1.551, 3.405, 7.68], [7.535, 4.324, 9.963], [1.189, 8.236, 9.083], [5.036, 9.964, 12.189], [9.096, 3.99, 10.334], [6.155, 7.34, 11.99], [7.139, 3.821, 8.449], [3.823, 6.597, 12.522], [9.204, 5.132, 5.486], [0.595, 6.009, 10.985], [6.347, 9.361, 5.824], [3.873, 10.435, 6.227], [1.643, 5.143, 10.0], [6.244, 8.936, 11.735], [7.524, 7.031, 5.743], [5.562, 4.761, 11.979], [10.161, 1.013, 8.687], [2.306, 0.413, 6.368], [1.49, 1.675, 10.428], [7.704, 5.474, 6.081], [7.001, 9.549, 8.925], [0.225, 5.644, 5.874], [2.143, 3.384, 6.139], [7.676, 8.526, 6.305], [5.615, 3.677, 7.92], [6.231, 4.824, 5.674], [2.024, 1.841, 5.635], [4.721, 6.482, 9.871], [9.003, 1.89, 13.943], [0.423, 7.21, 5.418], [0.58, 5.734, 7.468], [1.295, 9.807, 5.703], [1.266, 4.502, 5.31], [0.193, 8.676, 6.143], [5.022, 6.262, 11.503], [5.321, 3.585, 13.105], [8.766, 1.464, 9.353], [9.781, 5.073, 11.32], [4.297, 0.78, 12.805], [2.694, 0.715, 12.501], [1.292, 1.361, 12.012], [9.164, 7.236, 20.778], [4.616, 5.784, 16.462], [7.414, 9.988, 22.552], [5.667, 8.7, 22.172], [3.772, 8.983, 17.532], [2.168, 4.716, 20.589], [4.066, 6.366, 18.994], [3.918, 2.306, 22.611], [7.108, 0.839, 18.976], [4.257, 3.693, 18.516], [1.864, 5.363, 17.66], [9.17, 3.457, 22.177], [0.416, 0.872, 21.078], [5.672, 4.708, 20.592], [0.42, 2.306, 22.606], [4.135, 4.257, 14.08], [5.519, 7.975, 14.708], [2.73, 7.414, 15.387], [9.165, 8.7, 22.171], [7.273, 8.152, 15.713], [3.911, 9.99, 22.546], [7.415, 7.548, 22.599], [2.298, 2.328, 17.224], [0.14, 3.339, 18.504], [3.848, 0.827, 18.97], [6.39, 7.596, 17.398], [7.416, 6.117, 21.072], [8.922, 10.406, 13.454], [8.905, 8.694, 16.848], [8.757, 2.163, 16.822], [2.987, 6.993, 17.381], [1.107, 10.385, 16.636], [2.182, 10.051, 18.436], [3.913, 7.55, 22.598], [3.916, 4.745, 22.544], [2.199, 3.793, 18.645], [0.227, 1.73, 17.154], [0.411, 9.991, 22.543], [3.914, 6.119, 21.072], [4.205, 6.529, 14.516], [6.509, 3.141, 14.121], [7.42, 2.304, 22.613], [3.916, 0.872, 21.084], [0.418, 4.747, 22.54], [0.188, 8.505, 16.249], [5.67, 9.958, 20.594], [2.166, 7.238, 20.774], [5.67, 3.454, 22.179], [2.169, 1.986, 20.79], [10.09, 9.209, 14.405], [5.666, 7.232, 20.782], [0.63, 0.765, 18.958], [2.163, 9.962, 20.588], [9.168, 4.711, 20.589], [2.169, 3.458, 22.174], [5.669, 1.983, 20.797], [5.641, 5.372, 18.225], [8.065, 6.546, 14.913], [9.166, 1.986, 20.793], [7.417, 0.869, 21.085], [1.375, 8.168, 18.002], [7.521, 5.761, 18.975], [7.539, 10.375, 14.988], [2.165, 8.702, 22.168], [6.77, 3.569, 18.02], [5.48, 1.985, 18.458], [0.415, 6.121, 21.067], [7.42, 4.744, 22.547], [9.16, 9.961, 20.592], [7.287, 1.837, 15.482], [8.682, 4.13, 18.395], [0.416, 7.551, 22.594], [4.463, 0.857, 14.399], [6.676, 9.336, 18.479], [0.906, 8.598, 12.492], [3.224, 3.133, 15.563], [9.056, 4.978, 16.736], [7.654, 9.463, 12.311], [4.164, 9.988, 15.823], [0.128, 6.657, 15.504]]}, "run_times": ["melt and quench of 2 cells with the learned potential PET-MAD, 64 runs (152 atoms): 1,968 to 5,319 s each on 4 vCPUs (AMD EPYC, Intel Xeon).", "r²SCAN relaxation, 122 runs (152 atoms): 125 to 1,780 s each on 16 vCPUs (AMD EPYC, Intel Xeon).", "HSE06 single point, 4 runs (152 atoms): 335 to 426 s each on 16 vCPUs (AMD EPYC)."]}